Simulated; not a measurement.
{"formula": "C16H21NO2", "space_group": "P2_1", "property": "electric field gradients and quadrupole couplings", "method": {"name": "r²SCAN+rVV10", "program": "dft", "known_error": "In our tests on 74 crystals, 83 quadrupole couplings of various elements lay typically 10% from the measured ones, and within 25% four times in five, though small ones can be far off."}, "notes": ["The gradients are for atoms at rest. Vzz is the tensor's principal value of largest size. A coupling is the size of eQVzz/h, for the isotope's tabulated quadrupole moment Q (Stone, IAEA, INDC(NDS)-0833, 2021). A site's number counts its element's sites in the structure's order.", "Our tests had no ²H, and no ¹⁴N in a molecule. Where water or a CH₃, NH₃ or NH₄ group turns, a measured coupling is an average, and can be far smaller.", "The remaining notes are on the crystal's structure and ground state.", "In a crystal of molecules, the gap in r²SCAN+rVV10 was typically 35 to 45% narrower than by G₀W₀ in our tests."], "caution": "Some of these results are doubtful; see the notes after them.", "values": {"sites": {"C1": {"Vzz_1e21_V_per_m2": 3.2, "asymmetry": 0.04}, "C2": {"Vzz_1e21_V_per_m2": 2.77, "asymmetry": 0.22}, "C3": {"Vzz_1e21_V_per_m2": 3.1, "asymmetry": 0.1}, "C4": {"Vzz_1e21_V_per_m2": 2.69, "asymmetry": 0.22}, "C5": {"Vzz_1e21_V_per_m2": 2.98, "asymmetry": 0.14}, "C6": {"Vzz_1e21_V_per_m2": 2.58, "asymmetry": 0.49}, "C7": {"Vzz_1e21_V_per_m2": 0.53, "asymmetry": 0.56}, "C8": {"Vzz_1e21_V_per_m2": -0.47, "asymmetry": 0.57}, "C9": {"Vzz_1e21_V_per_m2": 0.41, "asymmetry": 0.67}, "C10": {"Vzz_1e21_V_per_m2": 1.86, "asymmetry": 0.23}, "C11": {"Vzz_1e21_V_per_m2": 4.87, "asymmetry": 0.22}, "C12": {"Vzz_1e21_V_per_m2": 2.12, "asymmetry": 0.19}, "C13": {"Vzz_1e21_V_per_m2": 0.62, "asymmetry": 0.81}, "C14": {"Vzz_1e21_V_per_m2": 1.98, "asymmetry": 0.78}, "C15": {"Vzz_1e21_V_per_m2": 1.25, "asymmetry": 0.71}, "C16": {"Vzz_1e21_V_per_m2": -3.94, "asymmetry": 0.9}, "H1": {"Vzz_1e21_V_per_m2": 2.85, "asymmetry": 0.06, "isotope": "2H", "quadrupole_coupling_size_MHz": 0.197, "highest_NQR_line_MHz": 0.151}, "H2": {"Vzz_1e21_V_per_m2": 2.88, "asymmetry": 0.07, "isotope": "2H", "quadrupole_coupling_size_MHz": 0.199, "highest_NQR_line_MHz": 0.153}, "H3": {"Vzz_1e21_V_per_m2": 2.82, "asymmetry": 0.03, "isotope": "2H", "quadrupole_coupling_size_MHz": 0.195, "highest_NQR_line_MHz": 0.148}, "H4": {"Vzz_1e21_V_per_m2": 2.8, "asymmetry": 0.02, "isotope": "2H", "quadrupole_coupling_size_MHz": 0.193, "highest_NQR_line_MHz": 0.146}, "H5": {"Vzz_1e21_V_per_m2": 2.8, "asymmetry": 0.02, "isotope": "2H", "quadrupole_coupling_size_MHz": 0.194, "highest_NQR_line_MHz": 0.146}, "H6": {"Vzz_1e21_V_per_m2": 2.68, "asymmetry": 0.02, "isotope": "2H", "quadrupole_coupling_size_MHz": 0.185, "highest_NQR_line_MHz": 0.14}, "H7": {"Vzz_1e21_V_per_m2": 2.91, "asymmetry": 0.05, "isotope": "2H", "quadrupole_coupling_size_MHz": 0.201, "highest_NQR_line_MHz": 0.154}, "H8": {"Vzz_1e21_V_per_m2": 2.9, "asymmetry": 0.07, "isotope": "2H", "quadrupole_coupling_size_MHz": 0.2, "highest_NQR_line_MHz": 0.154}, "H9": {"Vzz_1e21_V_per_m2": 2.91, "asymmetry": 0.05, "isotope": "2H", "quadrupole_coupling_size_MHz": 0.201, "highest_NQR_line_MHz": 0.153}, "H10": {"Vzz_1e21_V_per_m2": 2.81, "asymmetry": 0.03, "isotope": "2H", "quadrupole_coupling_size_MHz": 0.194, "highest_NQR_line_MHz": 0.147}, "H11": {"Vzz_1e21_V_per_m2": 2.49, "asymmetry": 0.04, "isotope": "2H", "quadrupole_coupling_size_MHz": 0.172, "highest_NQR_line_MHz": 0.131}, "H12": {"Vzz_1e21_V_per_m2": 2.81, "asymmetry": 0.03, "isotope": "2H", "quadrupole_coupling_size_MHz": 0.194, "highest_NQR_line_MHz": 0.147}, "H13": {"Vzz_1e21_V_per_m2": 2.72, "asymmetry": 0.07, "isotope": "2H", "quadrupole_coupling_size_MHz": 0.188, "highest_NQR_line_MHz": 0.144}, "H14": {"Vzz_1e21_V_per_m2": 2.8, "asymmetry": 0.02, "isotope": "2H", "quadrupole_coupling_size_MHz": 0.193, "highest_NQR_line_MHz": 0.146}, "H15": {"Vzz_1e21_V_per_m2": 2.52, "asymmetry": 0.07, "isotope": "2H", "quadrupole_coupling_size_MHz": 0.174, "highest_NQR_line_MHz": 0.134}, "H16": {"Vzz_1e21_V_per_m2": 2.44, "asymmetry": 0.03, "isotope": "2H", "quadrupole_coupling_size_MHz": 0.169, "highest_NQR_line_MHz": 0.128}, "H17": {"Vzz_1e21_V_per_m2": 2.76, "asymmetry": 0.02, "isotope": "2H", "quadrupole_coupling_size_MHz": 0.191, "highest_NQR_line_MHz": 0.144}, "H18": {"Vzz_1e21_V_per_m2": 2.75, "asymmetry": 0.01, "isotope": "2H", "quadrupole_coupling_size_MHz": 0.19, "highest_NQR_line_MHz": 0.143}, "H19": {"Vzz_1e21_V_per_m2": 2.62, "asymmetry": 0.03, "isotope": "2H", "quadrupole_coupling_size_MHz": 0.181, "highest_NQR_line_MHz": 0.137}, "H20": {"Vzz_1e21_V_per_m2": 2.78, "asymmetry": 0.02, "isotope": "2H", "quadrupole_coupling_size_MHz": 0.192, "highest_NQR_line_MHz": 0.145}, "H21": {"Vzz_1e21_V_per_m2": 2.8, "asymmetry": 0.01, "isotope": "2H", "quadrupole_coupling_size_MHz": 0.194, "highest_NQR_line_MHz": 0.146}, "O1": {"Vzz_1e21_V_per_m2": -14.7, "asymmetry": 0.05, "isotope": "17O", "quadrupole_coupling_size_MHz": 9.1, "highest_NQR_line_MHz": 2.73}, "O2": {"Vzz_1e21_V_per_m2": 14.8, "asymmetry": 0.5, "isotope": "17O", "quadrupole_coupling_size_MHz": 9.19, "highest_NQR_line_MHz": 2.64}, "N": {"Vzz_1e21_V_per_m2": -12.1, "asymmetry": 0.1, "Vzz_axis": "at 73° to its shortest bond (to C)", "isotope": "14N", "quadrupole_coupling_size_MHz": 5.97, "highest_NQR_line_MHz": 4.62}}}, "structure": {"cell": {"a": 10.827, "b": 5.252, "c": 11.688, "beta": 98.01}, "sites": [["C", "2a", 0.017, 0, 0.1087], ["C", "2a", 0.0144, 0.9483, 0.7727], ["C", "2a", 0.1049, 0.3651, 0.2147], ["C", "2a", 0.102, 0.5842, 0.8788], ["C", "2a", 0.1207, 0.1402, 0.1559], ["C", "2a", 0.1188, 0.8092, 0.8194], ["C", "2a", 0.1359, 0.5326, 0.5517], ["C", "2a", 0.2097, 0.7807, 0.554], ["C", "2a", 0.2301, 0.8612, 0.4328], ["C", "2a", 0.2493, 0.9021, 0.8099], ["C", "2a", 0.3159, 0.9607, 0.93], ["C", "2a", 0.3347, 0.7728, 0.6332], ["C", "2a", 0.4274, 0.5702, 0.6067], ["C", "2a", 0.4492, 0.6649, 0.8128], ["C", "2a", 0.4802, 0.0534, 0.281], ["C", "2a", 0.4866, 0.4006, 0.1307], ["H", "2a", 0.0286, 0.8257, 0.062], ["H", "2a", 0.0267, 0.1245, 0.7272], ["H", "2a", 0.0409, 0.563, 0.5084], ["H", "2a", 0.1308, 0.464, 0.6391], ["H", "2a", 0.1416, 0.8849, 0.3765], ["H", "2a", 0.1538, 0.9296, 0.5881], ["H", "2a", 0.1857, 0.4764, 0.2495], ["H", "2a", 0.1829, 0.4749, 0.9158], ["H", "2a", 0.2139, 0.0747, 0.1476], ["H", "2a", 0.1774, 0.384, 0.5038], ["H", "2a", 0.243, 0.0828, 0.7614], ["H", "2a", 0.2801, 0.0422, 0.4339], ["H", "2a", 0.2694, 0.1129, 0.9705], ["H", "2a", 0.285, 0.7191, 0.3935], ["H", "2a", 0.3229, 0.7936, 0.9865], ["H", "2a", 0.3785, 0.9633, 0.6274], ["H", "2a", 0.3784, 0.3896, 0.5888], ["H", "2a", 0.3972, 0.1678, 0.2863], ["H", "2a", 0.4448, 0.5292, 0.8833], ["H", "2a", 0.4492, 0.8594, 0.2602], ["H", "2a", 0.4732, 0.6187, 0.5321], ["O", "2a", 0.3782, 0.4579, 0.1302], ["O", "2a", 0.4401, 0.0549, 0.9226], ["N", "2a", 0.3223, 0.7167, 0.7539]], "relaxed_in": "r²SCAN+rVV10", "starting_structure": "a measured one from the Crystallography Open Database"}, "ground_state": {"method": "r²SCAN+rVV10", "program": "dft", "energy_above_hull_meV_per_atom": 142, "magnetic_order": "none"}, "notes_on_the_results": {"notes": ["Among the atoms of N, Vzz lies along 2 different directions.", "By Löwdin's projections, N's p orbital along the axis of Vzz holds 1.71 electrons, and the two across it 1.12 each on average. These counts move charge from anions to cations, so they compare only between sites with like neighbours, and to about 0.03 electron. In our tests such counts followed large changes of a gradient, but not always those of about 10%.", "Where the asymmetry is near 1, Vzz's sign and axis say little.", "The remaining notes are on the crystal's structure and ground state.", "Its volume ends 8% smaller than in the measured structure from which it began. The calculation leaves out thermal and zero-point expansion."]}, "run_times": {"this_property": ["r²SCAN+rVV10 single point with electric field gradients (80 atoms, 72 k-points): 19 s on 16 vCPUs (AMD EPYC).", "r²SCAN+rVV10 single point (80 atoms, 72 k-points): 33 s on 16 vCPUs (AMD EPYC).", "Together these used 14 vCPU-minutes."]}}